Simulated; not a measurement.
{"formula": "CoWTeO6", "space_group": "P2_12_12", "property": "Bader charges", "method": {"name": "r²SCAN+U+rVV10 (U = 2.3 eV on Co and 3 eV on W), with Bader's analysis of the density", "program": "our DFT code", "known_error": "In our tests on over 100 crystals, our DFT code's and VASP's mean charges of an element differed by 0.01 e in the median, and by about 0.3 e at most, in perchlorates, where our DFT code's match a calculation with all the electrons."}, "notes": ["Sites are numbered by element in the order of the structure's list, and are given only where an element's atoms differ by 0.05 e or more.", "A Bader charge is not an oxidation state: in a salt it's usually smaller, and in an alloy it also counts how the atoms share the space.", "Our own script averages the atoms' charges, and gives any maximum of the density on a bond between two like atoms of a non-metal or metalloid to those atoms.", "The values leave out spin–orbit coupling.", "The remaining notes are on the crystal's structure and ground state.", "In our tests on oxides, the gap in r²SCAN with a U missed measured ones by 0.5 eV on average, and was about as often too wide as too narrow.", "r²SCAN+U+rVV10 can choose the wrong magnetic order, or give one to a crystal that really has none."], "values": {"mean_charges_e": {"Co": 1.46, "W": 3.01, "Te": 2.48, "O": -1.16}, "charges_of_unlike_sites_e": {"O1": -0.99, "O2": -1.26, "O3": -1.22}, "mean_basin_volumes_Å3": {"Co": 9.6, "W": 10.3, "Te": 15.0, "O": 13.4}}, "structure": {"cell": {"a": 5.071, "b": 5.213, "c": 8.72}, "sites": [["Co", "2a", 0, 0, 0.0214], ["W", "2b", 0, 0.5, 0.6922], ["Te", "2b", 0, 0.5, 0.2528], ["O", "4c", 0.1613, 0.2894, 0.571], ["O", "4c", 0.2192, 0.6838, 0.1114], ["O", "4c", 0.2464, 0.1883, 0.2025]], "relaxed_in": "r²SCAN+U+rVV10 (U = 2.3 eV on Co and 3 eV on W)", "starting_structure": "a calculated one from the Open Quantum Materials Database"}, "ground_state": {"method": "r²SCAN+U+rVV10", "program": "our DFT code", "energy_above_hull_meV_per_atom": 57, "magnetic_order": "antiferromagnetic"}, "run_times": {"this_property": ["Our DFT code, r²SCAN+U+rVV10 single point with Bader charges (18 atoms, 150 k-points, spin-polarised): 53 s on 16 vCPUs (AMD EPYC)."]}}